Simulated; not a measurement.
{"formula": "CdSc2S4", "space_group": "Fd-3m", "property": "relaxed structure and ground state", "method": {"name": "PBE+D3", "program": "dft", "in_general": "The crystal is relaxed with density functional theory in a plane-wave PAW code, using PBE+D3, with spin. That is PBE, a GGA functional, with the D3(BJ) correction for dispersion forces. DFT starts from a learned potential's guess (PET-MAD or PET-OMat) where that lies near the starting structure, and from the starting structure too where the guess goes far. A few collinear magnetic orders are tried wherever a moment survives, and the relaxation keeps the starting symmetry unless such an order lowers it. All this is at 0 K, for perfectly ordered crystals, without zero-point energy, spin–orbit coupling or a Hubbard U."}, "values": {"volume_Å3_per_atom": 21.82, "density_g_per_cm3": 3.59, "formation_energy_eV_per_atom": -1.63, "band_gap_eV": 0.92, "least_direct_gap_eV": 0.92, "magnetic_order": "none"}, "structure": {"origin_choice": 2, "cell": {"a": 10.691}, "sites": [["Cd", "8a", 0.125, 0.125, 0.125], ["Sc", "16d", 0.5, 0.5, 0.5], ["S", "32e", 0.2602, 0.2602, 0.2602]], "relaxed_in": "PBE+D3", "starting_structure": "a calculated one from the Materials Project", "before_relaxation": {"space_group": "Fd-3m", "origin_choice": 2, "cell": {"a": 10.79}, "sites": [["Cd", "8a", 0.125, 0.125, 0.125], ["Sc", "16d", 0.5, 0.5, 0.5], ["S", "32e", 0.2603, 0.2603, 0.2603]]}}, "notes_on_the_results": {"notes": ["Relaxed CdSc₂S₄: space group Fd-3m, 14 atoms in the primitive cell, 21.82 Å³ per atom, 3.59 g/cm³", "Neighbours: Cd has 4 S at 2.50 Å [CdS₄ tetrahedron]. Sc has 6 S at 2.57 Å [ScS₆ octahedron, angles 85 to 95°]. S has 1 Cd at 2.50 Å and 3 Sc at 2.57 Å. The shortest Sc–Sc distance is 3.78 Å.", "Formation energy: −1.630 eV per atom, from hcp Cd (space group P6_3/mmc), hcp Sc (space group P6_3/mmc) and orthorhombic S₈ (space group Fddd).", "Magnetism: no moments survive from a start with parallel spins.", "Band gap (PBE+D3): 0.92 eV, direct, at Γ."]}, "run_times": {"this_calculation": ["PBE+D3 single point, 3 runs (14 atoms): from 7 s (128 k-points) to 8 s (3×3×3 k-mesh, spin-polarised) on 4 vCPUs (AMD EPYC), summing to 22 s.", "PBE+D3 relaxation (14 atoms, 4×4×4 k-mesh, 5 steps): 12 s on 4 vCPUs (AMD EPYC).", "PBE+D3 single point with band energies, 2 runs (14 atoms, 4×4×4 k-mesh): 7 s (bands at 2 k-points) and 15 s (bands at 32 k-points) on 4 vCPUs (AMD EPYC).", "s-dftd3, D3 dispersion energies at several volumes (14 atoms): 1 s on 4 vCPUs (AMD EPYC).", "Together these used 3.8 vCPU-minutes."]}}